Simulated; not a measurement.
{"formula": "Zr2Pt9In", "space_group": "P4/mmm", "property": "electric field gradients and quadrupole couplings", "method": {"name": "r²SCAN", "program": "dft", "known_error": "These runs use's own PAW data, which differ from the ground state's."}, "notes": ["The gradients are for atoms at rest. Vzz is the tensor's principal value of largest size. A coupling is the size of eQVzz/h, for the isotope's tabulated quadrupole moment Q (Stone, IAEA, INDC(NDS)-0833, 2021). A site's number counts its element's sites in the structure's order.", "Spin–orbit coupling is left out, which can move the gradients at and beside Pt and In. In our tests it moved some heavy elements' by next to nothing, and Bi's in Bi₂Se₃ by over half."], "caution": "Some of these results are doubtful; see the notes after them.", "values": {"sites": {"Zr": {"Vzz_1e21_V_per_m2": -0.18, "asymmetry": 0.0, "isotope": "91Zr", "quadrupole_coupling_size_MHz": 0.767, "highest_NQR_line_MHz": 0.23}, "Pt1": {"Vzz_1e21_V_per_m2": -10.5, "asymmetry": 0.0, "Vzz_axis": "along c"}, "Pt2": {"Vzz_1e21_V_per_m2": -7.52, "asymmetry": 0.2, "Vzz_axis": "at right angles to c"}, "Pt3": {"Vzz_1e21_V_per_m2": -9.16, "asymmetry": 0.0, "Vzz_axis": "along c"}, "Pt4": {"Vzz_1e21_V_per_m2": -11.3, "asymmetry": 0.0, "Vzz_axis": "at right angles to c"}, "In": {"Vzz_1e21_V_per_m2": 1.84, "asymmetry": 0.0, "isotope": "115In", "quadrupole_coupling_size_MHz": 34.3, "highest_NQR_line_MHz": 5.72}}}, "structure": {"cell": {"a": 4.02, "c": 12.051}, "sites": [["Zr", "2g", 0, 0, 0.3311], ["Pt", "1c", 0.5, 0.5, 0], ["Pt", "2e", 0, 0.5, 0.5], ["Pt", "2h", 0.5, 0.5, 0.3342], ["Pt", "4i", 0, 0.5, 0.1699], ["In", "1a", 0, 0, 0]], "relaxed_in": "r²SCAN", "starting_structure": "a calculated one from the Alexandria database"}, "ground_state": {"method": "r²SCAN", "program": "dft", "energy_above_hull_meV_per_atom": 0, "magnetic_order": "none"}, "notes_on_the_results": {"notes": ["By Löwdin's projections in the DFT code, Pt1's d orbitals hold 9.07 electrons, and dxy + dx²−y² − (dxz + dyz)/2 − dz² is +0.04, with z along the axis of Vzz; Pt3's d orbitals hold 8.97 electrons, and dxy + dx²−y² − (dxz + dyz)/2 − dz² is 0.00, with z along the axis of Vzz; Pt4's d orbitals hold 9.01 electrons, and dxy + dx²−y² − (dxz + dyz)/2 − dz² is +0.02, with z along the axis of Vzz. These counts move charge from anions to cations, so they compare only between sites with like neighbours, and to about 0.03 electron. A positive imbalance makes Vzz more positive, but uneven p orbitals, which aren't counted, often outweigh it.", "The gradient at Pt1, Pt2, Pt3 and Pt4 is what is left of large parts that cancel.", "At Zr and In, a coarser mesh of k-points may change the gradient by up to a quarter, or by 0.04 × 10²¹ V/m² where it is small.", "We haven't compared a gradient at Pt1, Pt2, Pt3 and Pt4 with measurement, so the known error doesn't cover it."]}, "run_times": {"this_property": ["r²SCAN single point with electric field gradients (12 atoms, 968 k-points): 85 s on 4 vCPUs (Intel Xeon).", "r²SCAN single point with electric field gradients on a coarser k-mesh as a check (12 atoms, 432 k-points): 68 s on 4 vCPUs (Intel Xeon).", "r²SCAN single point (12 atoms, 432 k-points): 34 s on 4 vCPUs (AMD EPYC).", "Together these used 12 vCPU-minutes."]}}